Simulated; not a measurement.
{"formula": "Ca8Mg2Pt", "space_group": "C2/m", "property": "Bader charges", "method": {"name": "r²SCAN, with Bader's analysis of the density", "program": "our DFT code", "known_error": "In our tests on over 100 crystals, our DFT code's and VASP's mean charges of an element differed by 0.01 e in the median, and by about 0.3 e at most, in perchlorates, where our DFT code's match a calculation with all the electrons."}, "notes": ["Sites are numbered by element in the order of the structure's list, and are given only where an element's atoms differ by 0.05 e or more.", "A Bader charge is not an oxidation state: in a salt it's usually smaller, and in an alloy it also counts how the atoms share the space.", "Our own script averages the atoms' charges, and gives any maximum of the density on a bond between two like atoms of a non-metal or metalloid to those atoms.", "Electrons between the atoms, as in an electride, count as an atom's unless the density has a maximum there.", "The values leave out spin–orbit coupling."], "structure": {"cell": {"a": 19.445, "b": 5.695, "c": 7.212, "beta": 110.12}, "sites": [["Ca", "4i", 0.0912, 0, 0.4099], ["Ca", "4i", 0.1391, 0, 0.9515], ["Ca", "4i", 0.2913, 0, 0.7146], ["Ca", "4i", 0.4844, 0, 0.2121], ["Mg", "4i", 0.3186, 0, 0.2749], ["Pt", "2a", 0, 0, 0]], "relaxed_in": "r²SCAN", "starting_structure": "a calculated one from the Alexandria database"}, "values": {"mean_charges_e": {"Ca": 1.11, "Mg": -2.68, "Pt": -3.53}, "charges_of_unlike_sites_e": {"Ca1": 1.08, "Ca2": 1.12, "Ca3": 1.1, "Ca4": 1.14}, "mean_basin_volumes_Å3": {"Ca": 20.8, "Mg": 72.3, "Pt": 64.3}}, "ground_state": {"method": "r²SCAN", "program": "our DFT code", "energy_above_hull_meV_per_atom": 59, "magnetic_order": "none"}, "run_times": {"this_property": ["Our DFT code, r²SCAN single point with Bader charges (11 atoms, 243 k-points): 15 s on 16 vCPUs (AMD EPYC)."]}}